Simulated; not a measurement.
{"formula": "Gd2Co3Zn14", "space_group": "R-3m", "property": "relaxed structure and formation energy", "method": {"name": "r²SCAN", "program": "dft", "known_error": "On magnetic metals in our tests, it missed measured formation enthalpies by 0.08 eV per atom and volumes by 2% on average. Its competing phases and elements may have used any of our builds. Put on one zero, their energies agreed within 0.13 meV per atom in nine of ten, but about one magnetic run in fifty ended in another state."}, "notes": ["A learned potential took the relaxation's first steps, and DFT finished it. No distortion of lower symmetry was looked for, except any that an order of spins or orbitals brings, so the crystal may be unstable against one.", "The hull is built from a list of measured and predicted phases of these elements, in the same method. Most of those were relaxed by a learned potential and then loosely by DFT, which in a few left the potential's cell as it was.", "In our tests the cohesive energies of 22 transition metals missed by 0.4 eV per atom on average, and a compound carries its elements' errors in proportion.", "The states at the Fermi level are averaged over about 0.1 eV.", "A label such as Zn1 counts that element's sites, in the structure's order.", "Our list of phases has no other structure of this formula, so none was compared.", "r²SCAN puts the magnetic metals Cr, Fe and Co too low in energy beside many of their compounds, so one that has been made can seem unstable, most of all where that element is among its competing phases. In our tests, the formation energies of CoSb, Co₂P, Zr₂Co, HfCo₂, FeGe, FeSi and Cr₃Si lay about 0.1 to 0.2 eV per atom above measured ones, but those of Pt's alloys with Cr or Fe (CrPt₃, FePt, FePt₃ and Fe₃Pt) lay about as far below.", "A non-collinear magnetic order, of which none was calculated, may be lower.", "r²SCAN can give a metal moments that are too large, or that the real one lacks, and can choose the wrong order."], "caution": "Some of these results are doubtful; see the notes after them.", "values": {"formation_energy_eV_per_atom": -0.232, "energy_above_hull_meV_per_atom": 15, "cohesive_energy_eV_per_atom": 2.49, "band_gap_eV": 0.0, "states_at_fermi_level_per_eV_per_atom": 0.39, "unenhanced_sommerfeld_coefficient_mJ_per_K2_per_mol_of_atoms": 0.93, "density_g_per_cm3": 8.21, "volume_Å3_per_atom": 14.97, "magnetic_order": "antiferromagnetic", "kind_of_order_is_decided_in_this_method": true, "net_moment_μB_per_formula_unit": 0.0, "dimensions_of_bonding": 3, "is_polar": false, "nearest_neighbours_Å": {"Co–Zn": 2.52, "Gd–Zn": 2.98}, "neighbours": {"Gd": "16 Zn at 2.98 to 3.46 Å and 3 Co at 3.32 Å", "Co": "10 Zn (8 at 2.52 and 2 at 2.65 Å) and 2 Gd at 3.32 Å [icosahedron]", "Zn1": "3 Co at 2.65 Å, 10 Zn (1 at 2.66, 3 at 2.69 and 6 at 2.87 Å) and 1 Gd at 2.98 Å", "Zn2": "2 Co at 2.52 Å, 8 Zn at 2.55 to 2.87 Å and 2 Gd at 3.12 Å [distorted icosahedron]", "Zn3": "2 Co at 2.52 Å, 7 Zn at 2.59 to 2.69 Å and 3 Gd (1 at 3.18, 1 at 3.21 and 1 at 3.46 Å)"}, "lowest_mixture_of_other_formulas": [{"formula": "Gd2Zn17", "space_group": "R-3m", "share_of_atoms": 0.571, "formation_energy_eV_per_atom": -0.276, "structure_is_from": "the Materials Project"}, {"formula": "GdZn5", "space_group": "P6/mmm", "share_of_atoms": 0.271, "formation_energy_eV_per_atom": -0.329}, {"formula": "Co", "share_of_atoms": 0.158}], "energy_above_that_mixture_meV_per_atom": 15}, "structure": {"cell": {"a": 8.746, "c": 12.883}, "sites": [["Gd", "6c", 0, 0, 0.3343], ["Co", "9d", 0.5, 0, 0.5], ["Zn", "6c", 0, 0, 0.1032], ["Zn", "18f", 0.2912, 0, 0], ["Zn", "18h", 0.1646, 0.8354, 0.1817]], "relaxed_in": "r²SCAN", "before_relaxation": {"source": "a calculated one from the Open Quantum Materials Database", "space_group": "R-3m", "cell": {"a": 8.797, "c": 12.949}, "sites": [["Gd", "6c", 0, 0, 0.3341], ["Co", "9d", 0.5, 0, 0.5], ["Zn", "6c", 0, 0, 0.1059], ["Zn", "18f", 0.2928, 0, 0], ["Zn", "18h", 0.1649, 0.8351, 0.182]]}}, "notes_on_the_results": {"notes": ["The formation energy is relative to ferromagnetic hcp Gd, ferromagnetic fcc Co (lower in r²SCAN than its usual form) and hcp Zn.", "The relaxed crystal is itself among the listed phases, one from OQMD.", "In its magnetic order, a distortion strains the crystal by up to 0.4% and shifts atoms by up to 0.01 Å, which is averaged out in the structure that is given."]}, "run_times": {"relaxation_and_ground_state": ["r²SCAN single point (19 atoms, 32 k-points, spin-polarised): 23 s on 4 vCPUs (AMD EPYC).", "r²SCAN single point, 16 runs (spin-polarised): from 13 s (19 atoms, 175 k-points, light settings) to 93 s (38 atoms, 200 k-points) on 16 vCPUs (AMD EPYC), summing to 9.3 min.", "r²SCAN relaxation, 2 runs (spin-polarised, 5 steps): 31 s (19 atoms, 175 k-points) and 89 s (38 atoms, 108 k-points) on 16 vCPUs (AMD EPYC).", "r²SCAN single point with band energies (38 atoms, 200 k-points, bands at 132 k-points, spin-polarised): 3.0 min on 16 vCPUs (AMD EPYC).", "Together these used 3.8 vCPU-hours."]}}